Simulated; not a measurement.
{"formula": "CeTa4O12", "space_group": "I4/mmm", "property": "electric field gradients and quadrupole couplings", "method": {"name": "r²SCAN", "program": "dft", "known_error": "In our tests on 74 crystals, 83 quadrupole couplings of various elements lay typically 10% from the measured ones, and within 25% four times in five, though small ones can be far off."}, "notes": ["The gradients are for atoms at rest. Vzz is the tensor's principal value of largest size. A coupling is the size of eQVzz/h, for the isotope's tabulated quadrupole moment Q (Stone, IAEA, INDC(NDS)-0833, 2021). A site's number counts its element's sites in the structure's order.", "Spin–orbit coupling is left out, which can move the gradients at and beside Ce and Ta. In our tests it moved some heavy elements' by next to nothing, and Bi's in Bi₂Se₃ by over half.", "The remaining notes are on the crystal's structure and ground state.", "The gap in r²SCAN is typically 20 to 30% too narrow, by our tests."], "values": {"sites": {"Ce": {"Vzz_1e21_V_per_m2": -5.5, "asymmetry": 0.0}, "Ta": {"Vzz_1e21_V_per_m2": -27.2, "asymmetry": 0.76, "isotope": "181Ta", "quadrupole_coupling_size_MHz": 2082, "highest_NQR_line_MHz": 419}, "O1": {"Vzz_1e21_V_per_m2": -1.01, "asymmetry": 0.7, "Vzz_axis": "at right angles to c", "isotope": "17O", "quadrupole_coupling_size_MHz": 0.623, "highest_NQR_line_MHz": 0.173}, "O2": {"Vzz_1e21_V_per_m2": -3.63, "asymmetry": 0.03, "Vzz_axis": "at 81° to its shortest bond (to Ta)", "isotope": "17O", "quadrupole_coupling_size_MHz": 2.25, "highest_NQR_line_MHz": 0.674}}}, "structure": {"cell": {"a": 7.815, "c": 7.625}, "sites": [["Ce", "2a", 0, 0, 0], ["Ta", "8f", 0.25, 0.25, 0.25], ["O", "8h", 0.2839, 0.2839, 0], ["O", "16n", 0, 0.2399, 0.1975]], "relaxed_in": "r²SCAN", "starting_structure": "a calculated one from the Alexandria database"}, "ground_state": {"method": "r²SCAN", "program": "dft", "energy_above_hull_meV_per_atom": 49, "magnetic_order": "none"}, "notes_on_the_results": {"notes": ["By Löwdin's projections, O1's p orbital along the axis of Vzz holds 1.66 electrons, and the two across it 1.63 each on average; O2's p orbital along the axis of Vzz holds 1.70 electrons, and the two across it 1.61 each on average. These counts move charge from anions to cations, so they compare only between sites with like neighbours, and to about 0.03 electron. In our tests an imbalance of under 0.2 electron followed the gradient poorly."]}, "run_times": {"this_property": ["r²SCAN single point with electric field gradients (17 atoms, 192 k-points): 15 s on 4 vCPUs (Intel Xeon).", "r²SCAN single point (17 atoms, 192 k-points): 18 s on 4 vCPUs (Intel Xeon).", "Together these used 2.2 vCPU-minutes."]}}